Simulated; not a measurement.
{"subject": "Segregation of C to the coincidence interface of Cu(111) with Ta-terminated rock-salt TaN(111)", "series": ["Guests at the coincidence interface of Cu(111) with Ta-terminated rock-salt TaN(111), in which the guest changes", "C at the interfaces of Cu (fcc), in which the other material or the faces that meet changes"], "method": "Plane-wave PAW r²SCAN, at a cutoff of 510 eV, with no spin–orbit coupling, zero-point energy or entropy. The periodic cell has 154 sites and one guest for every 0.72 nm² of the interface, 9.1 Å from its images. Its size is fixed, and its second interface, whose atoms are held, is 14.6 Å away across the Cu. The learned potential PET-MAD proposed forms at the interface from 100 starts. r²SCAN relaxed 7 of those forms, mostly the likeliest to be lowest. The perfect crystal, in a cell of 108 sites, was searched likewise. The starts had the guest both on sites and in holes, and an atom that it replaces goes to the perfect crystal. A guest beside a vacancy wasn't tried, and a large one may lie lower there. Nor was it tried on the sites of the TaN or inside that, where it may lie lower. Relaxations ran to 0.015 eV/Å, looser than the program's default, on 6 k-points with a Gaussian smearing of 0.25 eV. Each energy is a single point on 33 k-points, at a smearing of 0.15 eV, with a search for lower electronic states, extrapolated to no smearing. In those the program solves a few k-points and interpolates to the rest, which isn't its default, and the search's trials take a coarser mesh. The other cells' meshes are about as dense. The other methods are such single points on r²SCAN's lowest structures, scaled to their own volume of Cu: PBEsol (480 eV, lengths × 0.9964) and RPBE (480 eV, lengths × 1.0269). Neighbours are an element's atoms up to 1.25 times as far as its nearest. A segregation energy is a form's energy less that of the guest's lowest form in the perfect crystal, so a negative one means that the interface binds it. Whether the guest would dissolve or precipitate isn't tested.", "known_errors": "In our tests on 6 cases at interfaces, twice the area moved the lowest segregation energy by 0.04 eV on average (8% of the mean size, and at most 0.11 eV), and the change in the work of separation by 0.07 eV on average (8% of the mean size, and at most 0.18 eV). Harder searches on other potentials found a form over 0.05 eV lower, in the bulk or at the interface, in none of 20 random cases, and on the faces in 4 of 20. None of those tests had a compound wire or SiO2. ", "lab_check": "Too few measurements could be compared to pass or fail our segregation energies at interfaces. Against the only one, a loosely measured enthalpy at Al's interface with Al₂O₃, r²SCAN bound the guest too weakly, by 57% of the measured size.", "clean_interface": {"method": "r²SCAN", "surface_cells_of_wire_and_partner": [13, 9], "angle_between_their_shortest_lattice_vectors_deg": 13.9, "wire_strain_percent": 0, "partner_principal_strains_percent": [-2.3, -2.3], "wire_thickness_A": 14.6, "partner_thickness_A": 10.1, "wire_atoms_in_a_full_layer": 13, "wire_atoms_added_at_the_interface": 0, "wires_outer_layers": [{"atoms": 13, "spacing_from_the_partners_first_layer_A": 2.23}], "pairs_across_the_interface": {"Cu-N": {"shortest_A": 3.46}, "Cu-Ta": {"shortest_A": 2.46, "within_3.62_A": {"pairs_per_nm2": 52.8, "mean_A": 2.85}}}, "work_of_separation_J_m2": 4.08, "work_of_parting_one_layer_within_the_wire_J_m2": 2.9, "partner": "Every layer of it has distorted, by 0.15 to 0.3 Å.", "found_by": "learned potentials' searches over translations and the number of the wire's atoms, with the lowest forms relaxed in r²SCAN. The orientation and termination were chosen, and the interface was kept sharp."}, "in_the_perfect_crystal": [{"form": "interstitial", "r²SCAN": {"nearest_site_of_the_clean_cell_A": 1.79, "guest_to_neighbours_A": {"Cu": [1.9, 1.9, 1.91, 1.91, 1.91, 1.91]}, "guest_Voronoi_volume_A3": 6.9, "largest_move_of_the_host_A": 0.12, "guest_Bader_charge_e": -1.01}}, {"form": "off its site, with one Cu site left empty 1.6 Å away", "r²SCAN": {"site_without_the_guest": {"neighbours": "12 Cu at a mean 2.53 Å", "Voronoi_volume_A3": 11.4}, "guest_off_that_site_A": 1.55, "guest_to_neighbours_A": {"Cu": [1.89, 1.89, 1.89, 1.89, 2.05]}, "guest_Voronoi_volume_A3": 9.7, "largest_move_of_the_host_A": 0.09, "guest_Bader_charge_e": -0.89, "above_the_lowest_eV": 1.0}}], "at_the_interface": [{"form": "interstitial, 0.2 Å from the plane", "such_places_per_nm2": 1.39, "r²SCAN": {"nearest_site_of_the_clean_cell_A": 1.25, "guest_to_neighbours_A": {"Cu": [1.93, 1.98, 2.02], "Ta": [2.09, 2.15, 2.17]}, "guest_Voronoi_volume_A3": 9.0, "largest_move_of_the_host_A": 0.71, "guest_Bader_charge_e": -1.45, "segregation_energy_eV": -2.07}}, {"form": "interstitial, on the plane", "such_places_per_nm2": 1.39, "r²SCAN": {"nearest_site_of_the_clean_cell_A": 1.74, "guest_to_neighbours_A": {"Cu": [1.93, 1.93, 1.99], "Ta": [2.1, 2.1, 2.14]}, "guest_Voronoi_volume_A3": 8.4, "largest_move_of_the_host_A": 0.21, "guest_Bader_charge_e": -1.54, "segregation_energy_eV": -2.03}}, {"form": "interstitial, 0.2 Å from the plane", "such_places_per_nm2": 1.39, "r²SCAN": {"nearest_site_of_the_clean_cell_A": 1.25, "guest_to_neighbours_A": {"Cu": [1.92, 1.98, 2.04], "Ta": [2.08, 2.13, 2.2]}, "guest_Voronoi_volume_A3": 9.0, "largest_move_of_the_host_A": 0.7, "guest_Bader_charge_e": -1.46, "segregation_energy_eV": -2.02}}, {"form": "interstitial, 0.2 Å from the plane", "such_places_per_nm2": 1.39, "r²SCAN": {"nearest_site_of_the_clean_cell_A": 1.23, "guest_to_neighbours_A": {"Cu": [1.92, 2.0, 2.01], "Ta": [2.08, 2.14, 2.19], "N": [2.62]}, "guest_Voronoi_volume_A3": 9.0, "largest_move_of_the_host_A": 0.7, "guest_Bader_charge_e": -1.45, "segregation_energy_eV": -1.95}}, {"form": "interstitial, on the plane", "such_places_per_nm2": 1.39, "r²SCAN": {"nearest_site_of_the_clean_cell_A": 1.72, "guest_to_neighbours_A": {"Cu": [1.91, 1.92, 1.98], "Ta": [2.1, 2.1, 2.14]}, "guest_Voronoi_volume_A3": 8.3, "largest_move_of_the_host_A": 0.29, "guest_Bader_charge_e": -1.53, "segregation_energy_eV": -1.77}}, {"form": "interstitial, on the plane", "such_places_per_nm2": 1.39, "r²SCAN": {"nearest_site_of_the_clean_cell_A": 1.63, "guest_to_neighbours_A": {"Cu": [1.88, 1.91, 1.96], "Ta": [2.09, 2.12, 2.19]}, "guest_Voronoi_volume_A3": 8.4, "largest_move_of_the_host_A": 0.26, "guest_Bader_charge_e": -1.62, "segregation_energy_eV": -1.75}}], "lowest_form": {"segregation_energy_eV": {"r²SCAN": -2.07, "PBEsol": -2.0, "RPBE": -2.05}, "agreement": "The methods agree on the sign. In r²SCAN, PBEsol and RPBE the interface binds the guest. They span 0.07 eV, or 3% of the largest."}, "cohesion": {"method": "The cell is parted between its two materials by 13 Å of vacuum, with a dipole correction, and relaxed. The change in the work of separation is the guest's energy on the faces less that in its lowest form at the interface (Rice and Wang's measure), so a positive one strengthens it and a negative one embrittles it. This is ideal brittle parting, with no plasticity, and it matters only as far as the guest gathers there. r²SCAN relaxed 10 of the potential's forms on the faces. The two materials stay joined at the cell's second interface.", "lab_check": "This sort missed its lab check, of the sign of a guest's effect on adhesion. With the guest in the lowest form that counted on either face, r²SCAN (in some cases r²SCAN+rVV10) had the right sign in 12 of 13 cases where it lowers a measured adhesion, and in 6 of 11 where it raises one (3 of 11 before we found values on oxides' faces unsound, and stopped counting them). With the guest kept on the wire's face those were 9 of 13 and 9 of 11. Most of the measurements are loose, and a bare face can be far more reactive than a real one.", "doubts": ["Some of these results are doubtful; see the notes after them."], "with_the_guest_on_the_face_of_the_wire": {"form": "added, 0.8 Å beneath the outermost plane of the face of Cu", "r²SCAN": {"guest_to_neighbours_A": {"Cu": [1.87, 1.87, 1.87, 1.98, 1.98, 1.98]}, "guest_Voronoi_volume_A3": 7.2, "largest_move_of_the_host_A": 0.26, "guest_Bader_charge_e": -1.01, "change_in_work_function_eV": 0.02, "segregation_energy_eV": -0.33}, "change_in_work_of_separation_eV_per_guest": {"r²SCAN": 1.75, "PBEsol": 1.68, "RPBE": 1.8}, "at_this_coverage": {"r²SCAN": {"J_m2": 0.39, "percent_of_the_clean_work": 9.5}}, "agreement": "The methods agree on the sign. In r²SCAN, PBEsol and RPBE it raises the work of this parting, which isn't the easiest. They span 0.12 eV, or 7% of the largest."}, "with_the_guest_on_the_face_of_the_other_material": {"form": "added, 1.2 Å beyond the outermost plane of the face of TaN", "r²SCAN": {"guest_to_neighbours_A": {"Ta": [2.01, 2.08, 2.08]}, "largest_move_of_the_host_A": 0.28, "guest_Bader_charge_e": -1.57, "change_in_work_function_eV": 0.05, "segregation_energy_eV": -3.45}, "change_in_work_of_separation_eV_per_guest": {"r²SCAN": -1.38, "PBEsol": -1.1, "RPBE": -1.2}, "at_this_coverage": {"r²SCAN": {"J_m2": -0.31, "percent_of_the_clean_work": -7.5}}, "agreement": "The methods agree on the sign. In r²SCAN, PBEsol and RPBE it lowers the work of separation of the interface. They span 0.28 eV, or 20% of the largest."}, "notes_on_the_results": {"doubts": ["The clean Cu parts more easily within itself, so this isn't where the joint would break, and its own atoms may also gain by staying on the other face."]}}, "structure": {"about": "The lowest form at the interface, relaxed in r²SCAN, in Å, from the guest outwards. The interface is normal to z.", "cell": [[8.849, 2.19, 0.0], [-6.321, 6.569, 0.0], [-0.134, -0.083, 24.787]], "atoms": "C 0.00 0.00 0.00; Cu -1.13 0.78 -1.36; Cu 1.52 0.50 -1.16; Cu -0.01 -1.53 -1.33; Ta 0.37 -1.68 1.20; Ta -1.72 0.53 1.18; Ta 1.15 1.24 1.35; N -0.13 -0.03 2.67; Cu -2.46 -1.35 -0.96; Cu 0.25 2.85 -0.87; Cu 2.51 -1.78 -0.93; Cu 0.23 1.37 -3.19; Cu -1.19 -0.81 -3.26; Cu 1.42 -0.88 -3.19; Ta 3.32 -0.95 1.37; Cu -2.35 2.80 -0.89; Ta -0.96 3.43 1.38; Cu -3.69 0.76 -0.83; Ta -2.65 -2.48 1.37; Cu 2.68 2.69 -0.83; N -0.87 -2.87 2.51; N 2.72 0.64 2.75; N -2.92 -0.64 2.53; Cu -1.32 -3.58 -0.89; N 1.96 -2.17 2.62; Cu 1.09 -3.78 -0.91; N -2.21 2.15 2.62; N 0.67 2.90 2.76; Cu 3.94 0.55 -0.84; Cu -2.46 1.38 -3.16; Cu 2.73 1.35 -3.07; Ta 1.43 -0.62 4.08; Cu 0.09 -3.06 -3.14; Ta -0.67 1.58 4.06; Ta -1.43 -1.31 3.96; Cu -1.10 3.51 -2.95; Cu -3.68 -0.81 -3.03; Cu 1.43 3.55 -2.97; Ta -3.84 2.73 1.28; Cu -2.44 -3.00 -3.00; Ta -4.73 -0.26 1.45; Cu 3.90 -0.87 -2.95; Cu 2.62 -3.08 -3.02; Ta 2.49 2.50 3.81; Cu 0.17 -0.12 -5.21; Ta 0.70 -3.44 3.96; N 1.18 1.29 5.09; Cu 5.09 -1.58 -0.80; Ta -3.56 0.97 3.95; Cu -1.10 2.07 -5.13; N 0.14 -1.85 5.42; N -1.98 0.34 5.38; Cu -2.40 -0.11 -5.22; Cu 1.47 2.08 -5.16; Cu -1.13 -2.34 -5.18; N 4.89 -1.52 2.76; Cu 2.72 -0.12 -5.14; Cu 1.43 -2.34 -5.16; N -5.12 1.58 2.48; Cu -4.94 1.34 -3.00; Ta 4.57 0.32 3.82; Ta 3.50 -2.83 4.01; N 3.31 -0.96 5.08; N -0.95 3.45 5.02; Ta -0.12 0.01 6.50; N -2.85 -2.42 5.32; Cu -3.66 2.07 -5.16; Cu 3.96 -2.33 -5.04; Ta 2.61 0.54 6.51; Cu -4.88 -0.11 -5.14; Ta 0.51 2.80 6.52; Ta 1.97 -2.15 6.52; Ta -2.21 2.22 6.48; N -4.86 -0.33 5.31; N -4.08 2.55 5.44; Cu 5.21 -0.12 -5.08; Ta -6.91 1.90 1.33; Ta -1.17 -3.09 6.51; Cu -1.07 0.60 -7.22; Cu 1.48 0.60 -7.20; Cu 0.19 -1.61 -7.20; Ta -3.22 -0.84 6.71; Cu 0.20 2.78 -7.16; Cu -2.35 -1.61 -7.21; Cu 2.74 -1.61 -7.15; Ta 6.71 -1.82 3.97; Cu -2.33 2.78 -7.16; N -1.43 -1.30 7.80; N -0.70 1.55 7.91; N 1.37 -0.62 7.97; Cu -3.61 0.59 -7.26; Cu -1.08 -3.82 -7.18; Cu 2.74 2.78 -7.23; Cu 4.00 0.59 -7.21; Ta 4.79 -1.65 6.53; Cu -6.15 2.04 -5.13; N 2.19 2.28 7.84; N 0.62 -3.41 7.81; Cu 6.49 -2.33 -5.04; N -3.53 0.98 7.77; Ta -5.34 1.35 6.69; N -6.89 1.78 5.28; N 4.32 0.07 7.83; Cu 5.26 -1.61 -7.12; N 3.49 -2.76 7.91; Cu -4.86 2.77 -7.21; Ta 1.01 1.15 9.19; Cu -1.05 -0.88 -9.22; Cu 0.24 1.33 -9.23; Cu 1.52 -0.90 -9.19; Ta -2.00 0.34 9.18; Ta 0.12 -1.85 9.30; Cu -2.30 1.32 -9.29; Ta -1.11 3.30 9.08; Cu 0.21 -3.10 -9.22; Ta 3.11 -1.02 9.19; Cu 2.77 1.30 -9.30; Ta -2.79 -2.52 9.13; Cu -1.03 3.49 -9.22; Cu 1.48 3.47 -9.27; Cu -2.32 -3.10 -9.23; Cu -3.56 -0.89 -9.32; Cu 2.79 -3.09 -9.21; Cu 4.06 -0.90 -9.23; Ta -4.87 -0.32 9.05; Ta -4.05 2.54 9.17; N 6.49 -2.07 7.93; Cu -4.83 1.30 -9.33; Cu 0.31 -0.15 -11.17; Cu -0.70 0.55 11.41; Cu -1.05 -2.35 -11.20; Cu 1.53 -2.42 -11.16; Cu 1.71 0.14 11.42; Cu -0.97 2.04 -11.32; Cu -2.24 -0.08 -11.34; Ta -6.92 1.85 9.15; Cu 0.27 2.78 11.30; Cu 2.88 -0.25 -11.28; Cu 1.53 1.95 -11.39; Cu -2.22 -1.39 11.38; Cu -2.26 2.48 11.32; Cu 2.64 2.48 11.27; Cu 0.19 -1.73 11.77; Cu -3.70 0.57 11.29; Cu 2.60 -2.16 11.43; Cu 4.13 0.43 11.27; Cu -1.37 -3.66 11.39; Cu -3.57 2.05 -11.40; Cu 4.08 -2.40 -11.31; Cu -4.79 -0.19 -11.41; Cu 5.07 -1.77 11.29; Cu 5.37 -0.17 -11.39; Cu -5.28 2.56 11.40; Cu -6.17 1.97 -11.33; Cu 6.55 -2.37 -11.33"}, "run_times": ["relaxations with the learned potential PET-MAD, which propose the guest's sites, 4 runs (108 to 154 atoms): 87 to 513 s each on 16 vCPUs (AMD EPYC, Intel Xeon).", "r²SCAN relaxation, 3 runs (108 to 109 atoms): 95 to 195 s each on 8 vCPUs (AMD EPYC, Intel Xeon).", "r²SCAN single point, with a search for lower electronic states, in the DFT code, 5 runs (108 to 154 atoms): 33 to 99 s each on one H200.", "PBEsol stresses of the perfect crystal, for its lattice, in the DFT code (1 atoms): 4 s on 16 vCPUs (AMD EPYC).", "PBEsol single point, with a search for lower electronic states, in the DFT code, 2 runs (109 to 154 atoms): 508 to 705 s each on 16 vCPUs (AMD EPYC).", "PBEsol single point, with a search for lower electronic states, in the DFT code, 2 runs (108 to 154 atoms): 22 to 44 s each on one H200.", "RPBE stresses of the perfect crystal, for its lattice, in the DFT code (1 atoms): 5 s on 16 vCPUs (AMD EPYC).", "RPBE single point, with a search for lower electronic states, in the DFT code, 2 runs (109 to 154 atoms): 420 to 667 s each on 16 vCPUs (AMD EPYC).", "RPBE single point, with a search for lower electronic states, in the DFT code, 5 runs (108 to 155 atoms): 30 to 58 s each on one H100.", "r²SCAN relaxation, in which at least one calculation stopped for want of memory: 222 s on 8 vCPUs (AMD EPYC).", "r²SCAN relaxation, 8 runs (154 to 155 atoms): 307 to 1,454 s each on 16 vCPUs (AMD EPYC, Intel Xeon).", "r²SCAN relaxation, 15 runs (153 to 155 atoms): 21 to 55 s each on one H100.", "r²SCAN single point, with a search for lower electronic states, in the DFT code, 10 runs (155 atoms): 62 to 157 s each on one H100.", "PBEsol single point, with a search for lower electronic states, in the DFT code, 4 runs (155 atoms): 34 to 48 s each on one H100.", "r²SCAN relaxation (154 atoms): 34 s on one H200.", "RPBE single point, with a search for lower electronic states, in the DFT code (154 atoms): 50 s on one H200."]}